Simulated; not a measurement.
{"formula": "Mg3Bi2", "space_group": "P-3m1", "property": "cell", "units": {"volume": "Å³ per atom", "a": "Å", "c": "Å"}, "notes": ["A calculated cell leaves out zero-point and thermal expansion, unless its method names them.", "The starting structure is a calculated one from the Materials Project, with 5 atoms in the primitive cell.", "A method without structure_from relaxed the crystal itself. Its time sums all of its runs on this crystal, with any search of magnetic orders. A method with structure_from starts from that ground state, whose runs its time leaves out, and so does one with relaxed_again_from, which then relaxes the crystal by its own method. Runs on elements and free atoms, which many crystals share, are mostly left out too. Machines differ, so like runs' times can differ severalfold. K-points are counted before symmetry."], "calculated": {"the local density approximation": [{"method": "LDA", "program": "our DFT code", "values": {"volume": 26.68, "a": 4.604, "c": 7.269}, "vCPU_hours": 0.11, "longest_run": "Our DFT code, LDA single point with band energies (5 atoms, 450 k-points, bands at 44 k-points): 16 s on 4 vCPUs (Intel Xeon)"}], "GGAs": [{"method": "AM05", "program": "VASP 6.6.1", "values": {"volume": 27.72, "a": 4.666, "c": 7.351}}, {"method": "BLYP", "program": "our DFT code", "values": {"volume": 30.02, "a": 4.769, "c": 7.622}, "vCPU_hours": 0.12, "longest_run": "Our DFT code, BLYP single point with band energies (5 atoms, 320 k-points, bands at 626 k-points): 17 s on 16 vCPUs (Intel Xeon)"}, {"method": "PBE", "program": "our DFT code", "values": {"volume": 28.64, "a": 4.713, "c": 7.444}, "vCPU_hours": 0.1, "longest_run": "Our DFT code, PBE single point with band energies (5 atoms, 450 k-points, bands at 669 k-points): 12 s on 16 vCPUs (Intel Xeon)"}, {"method": "PBEsol", "program": "our DFT code", "values": {"volume": 27.6, "a": 4.66, "c": 7.339}, "vCPU_hours": 0.16, "longest_run": "Our DFT code, PBEsol single point with band energies (5 atoms, 450 k-points, bands at 668 k-points): 27 s on 16 vCPUs (Intel Xeon)"}, {"method": "revPBE", "program": "our DFT code", "values": {"volume": 29.32, "a": 4.752, "c": 7.497}, "vCPU_hours": 0.087, "longest_run": "Our DFT code, revPBE single point with band energies (5 atoms, 384 k-points, bands at 642 k-points): 10 s on 16 vCPUs (Intel Xeon)"}, {"method": "RPBE", "program": "our DFT code", "values": {"volume": 29.53, "a": 4.763, "c": 7.514}, "vCPU_hours": 0.082, "longest_run": "Our DFT code, RPBE single point (5 atoms, 288 k-points, spin-polarised, light settings): 12 s on 4 vCPUs (Intel Xeon)"}], "GGAs with dispersion forces": [{"method": "BEEF-vdW", "program": "VASP 6.6.1", "values": {"volume": 29.37, "a": 4.748, "c": 7.521}}, {"method": "optB86b-vdW", "program": "VASP 6.6.1", "values": {"volume": 28.01, "a": 4.672, "c": 7.408}}, {"method": "optB88-vdW", "program": "VASP 6.6.1", "values": {"volume": 28.33, "a": 4.685, "c": 7.452}}, {"method": "PBE+D3", "program": "our DFT code", "values": {"volume": 27.13, "a": 4.627, "c": 7.315}, "vCPU_hours": 0.12, "longest_run": "Our DFT code, PBE+D3 single point with band energies (5 atoms, 450 k-points, bands at 668 k-points): 17 s on 16 vCPUs (Intel Xeon)"}, {"method": "rev-vdW-DF2", "program": "VASP 6.6.1", "values": {"volume": 28.17, "a": 4.679, "c": 7.428}}, {"method": "revPBE+D3", "program": "our DFT code", "values": {"volume": 26.53, "a": 4.592, "c": 7.263}, "vCPU_hours": 0.063, "longest_run": "Our DFT code, revPBE+D3 relaxation (5 atoms, 320 k-points, 6 steps): 6 s on 4 vCPUs (AMD EPYC)"}, {"method": "rVV10", "program": "VASP 6.6.1", "values": {"volume": 29.03, "a": 4.728, "c": 7.497}}, {"method": "vdW-DF-cx", "program": "VASP 6.6.1", "values": {"volume": 27.89, "a": 4.672, "c": 7.377}}, {"method": "vdW-DF2", "program": "VASP 6.6.1", "values": {"volume": 30.89, "a": 4.799, "c": 7.743}}, {"method": "vdW-DF3-opt2", "program": "VASP 6.6.1", "values": {"volume": 28.04, "a": 4.672, "c": 7.417}}], "meta-GGAs": [{"method": "LAK", "program": "VASP 6.6.1", "values": {"volume": 29.1, "a": 4.725, "c": 7.525}}, {"method": "MS2", "program": "VASP 6.6.1", "values": {"volume": 27.56, "a": 4.662, "c": 7.323}}, {"method": "OFR2", "program": "VASP 6.6.1", "values": {"volume": 27.13, "a": 4.623, "c": 7.328}}, {"method": "revTPSS", "program": "VASP 6.6.1", "values": {"volume": 27.8, "a": 4.674, "c": 7.346}}, {"method": "r²SCAN", "program": "our DFT code", "values": {"volume": 27.92, "a": 4.665, "c": 7.407}, "vCPU_hours": 0.05, "longest_run": "Our DFT code, r²SCAN single point with band energies (5 atoms, 240 k-points, bands at 118 k-points): 7 s on 4 vCPUs (AMD EPYC)"}, {"method": "r²SCAN", "program": "VASP 6.6.1", "values": {"volume": 27.78, "a": 4.657, "c": 7.397}}, {"method": "r²SCAN+D3", "program": "our DFT code", "values": {"volume": 27.26, "a": 4.63, "c": 7.343}, "vCPU_hours": 0.046, "longest_run": "Our DFT code, r²SCAN+D3 relaxation (5 atoms, 196 k-points, 6 steps): 6 s on 4 vCPUs (AMD EPYC)"}, {"method": "r²SCAN+D4", "program": "our DFT code", "values": {"volume": 27.57, "a": 4.646, "c": 7.373}, "vCPU_hours": 0.047, "longest_run": "Our DFT code, r²SCAN+D4 single point with band energies (5 atoms, 240 k-points, bands at 118 k-points): 7 s on 4 vCPUs (AMD EPYC)"}, {"method": "r²SCAN+rVV10", "program": "our DFT code", "values": {"volume": 27.58, "a": 4.647, "c": 7.373}, "vCPU_hours": 0.069, "longest_run": "Our DFT code, r²SCAN+rVV10 single point (5 atoms, 108 k-points, spin-polarised, light settings): 12 s on 4 vCPUs (Intel Xeon)"}, {"method": "SCAN", "program": "VASP 6.6.1", "values": {"volume": 27.61, "a": 4.659, "c": 7.346}}, {"method": "r²SCAN+rVV10, at 300 K with vibrations", "program": "Our DFT code; the learned potential PET-OMAD; the learned potential PET-MAD; the learned potential PET-OMat", "structure_from": "r²SCAN+rVV10", "calculation": "quasi-harmonic phonons", "notes": ["Learned potentials only chose its wavevectors and screened its stability."], "values": {"volume": 28.1}, "details": {"volume": "and 27.58 without them"}, "vCPU_hours": 14, "longest_run": "Our DFT code, r²SCAN+rVV10 single point (20 atoms, 120 k-points): 2.2 min on 16 vCPUs (Intel Xeon)", "notes_on_the_results": {"notes": ["In DFT the crystal is stable at the wavevectors that were calculated, near the volume that zero-point motion gives it. It is stable throughout the zone in the learned potentials PET-OMAD and PET-MAD, on structures that the potentials relaxed and DFT didn't. But in the learned potential PET-OMat, which relaxes the structure in place of DFT, the crystal has an imaginary mode of 12i cm⁻¹ at rest or under a slight strain."]}}], "hybrid functionals": [{"method": "B3LYP", "program": "our DFT code", "values": {"volume": 28.85, "a": 4.713, "c": 7.499}, "vCPU_hours": 0.41, "longest_run": "Our DFT code, B3LYP relaxation (5 atoms, 75 k-points, 5 steps): 33 s on 16 vCPUs (Intel Xeon)"}, {"method": "HSE06", "program": "our DFT code", "values": {"volume": 27.82, "a": 4.669, "c": 7.367}, "vCPU_hours": 0.47, "longest_run": "Our DFT code, HSE06 single point with band energies (5 atoms, 144 k-points, bands at 4 k-points): 28 s on 16 vCPUs (AMD EPYC)"}, {"method": "HSE06+D3", "program": "our DFT code", "values": {"volume": 25.98, "a": 4.565, "c": 7.198}, "vCPU_hours": 0.33, "longest_run": "Our DFT code, HSE06+D3 relaxation (5 atoms, 75 k-points, 5 steps): 26 s on 16 vCPUs (Intel Xeon)"}, {"method": "HSEsol", "program": "our DFT code", "values": {"volume": 27.22, "a": 4.636, "c": 7.311}, "vCPU_hours": 1.3, "longest_run": "Our DFT code, HSEsol single point with band energies (5 atoms, 144 k-points, bands at 4 k-points): 67 s on 16 vCPUs (AMD EPYC)"}, {"method": "PBE0", "program": "our DFT code", "values": {"volume": 27.79, "a": 4.666, "c": 7.369}, "vCPU_hours": 0.43, "longest_run": "Our DFT code, PBE0 relaxation (5 atoms, 75 k-points, 4 steps): 30 s on 16 vCPUs (Intel Xeon)"}, {"method": "r²SCAN0", "program": "our DFT code", "values": {"volume": 27.48, "a": 4.644, "c": 7.357}, "vCPU_hours": 0.4, "longest_run": "Our DFT code, r²SCAN0 relaxation (5 atoms, 75 k-points, 5 steps): 41 s on 16 vCPUs (Intel Xeon)"}, {"method": "r²SCANh", "program": "our DFT code", "values": {"volume": 27.74, "a": 4.657, "c": 7.386}, "vCPU_hours": 0.3, "longest_run": "Our DFT code, r²SCANh single point with band energies (5 atoms, 144 k-points, bands at 4 k-points): 21 s on 16 vCPUs (Intel Xeon)"}]}, "without_a_value": [{"methods": ["AFQMC on the volume"], "why": "It gave no result. Starting from PBEsol's orbitals, Hartree–Fock gives it a gap of only 1.6 eV on one k-mesh, and this set-up takes the RPA on its orbitals only from a gap of 2 eV."}]}